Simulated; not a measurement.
{"formula": "CaTaO2N", "space_group": "Pmc2_1", "property": "relaxed structure and ground state", "method": {"name": "B3LYP", "program": "dft", "in_general": "The crystal is relaxed with density functional theory in a plane-wave PAW code, using B3LYP, a hybrid functional that was fitted to molecules, with a fifth of exact exchange, with spin. DFT starts from a learned potential's guess (PET-MAD or PET-OMat) where that lies near the starting structure, and from the starting structure too where the guess goes far. A few collinear magnetic orders are tried wherever a moment survives, and the relaxation keeps the starting symmetry unless such an order lowers it. All this is at 0 K, for perfectly ordered crystals, without zero-point energy, spin–orbit coupling, a Hubbard U or long-range dispersion forces. Here r²SCAN relaxes each crystal first and searches its magnetic orders. B3LYP then relaxes it again on a coarser k-mesh, and its energy is corrected to the usual mesh by the change that r²SCAN shows between the two. In HSE06, where we tested it, that leaves an error of about 2 meV per atom in an insulator, and up to 20 in a metal. Where both functionals give a crystal no moments and a gap of over 0.15 eV, and r²SCAN shows that the coarser mesh displaces its structure, that is corrected in the same way.", "caveats": ["The real crystal has O and N mixed. This is an ordered model of it."]}, "values": {"volume_Å3_per_atom": 12.59, "density_g_per_cm3": 7.04, "formation_energy_eV_per_atom": -2.647, "band_gap_eV": 3.28, "least_direct_gap_eV": 3.38, "magnetic_order": "none"}, "structure": {"cell": {"a": 7.843, "b": 5.604, "c": 5.73}, "sites": [["Ca", "2a", 0, 0.2346, 0], ["Ca", "2b", 0.5, 0.2539, 0.0797], ["Ta", "4c", 0.2542, 0.2656, 0.5472], ["O", "2a", 0, 0.3303, 0.5409], ["O", "2b", 0.5, 0.1558, 0.4972], ["O", "4c", 0.2042, 0.0361, 0.226], ["N", "4c", 0.2946, 0.4643, 0.8091]], "relaxed_in": "B3LYP", "starting_structure": "a calculated one from the Materials Project", "before_relaxation": {"space_group": "Pmc2_1", "cell": {"a": 7.858, "b": 5.597, "c": 5.715}, "sites": [["Ca", "2a", 0, 0.2321, 0], ["Ca", "2b", 0.5, 0.2577, 0.0868], ["Ta", "4c", 0.2541, 0.2654, 0.5494], ["O", "2a", 0, 0.332, 0.5555], ["O", "2b", 0.5, 0.1533, 0.5084], ["O", "4c", 0.202, 0.0376, 0.2414], ["N", "4c", 0.296, 0.4643, 0.8212]]}}, "notes_on_the_results": {"notes": ["Relaxed CaTaO₂N: space group Pmc2_1, 20 atoms in the primitive cell, 12.59 Å³ per atom, 7.04 g/cm³", "Neighbours: Ca1 has 8 O (6 at 2.34 to 2.71 and 2 at 3.15 to 3.17 Å) and 2 N at 2.86 Å [2 more N at 3.36 Å]. Ca2 has 4 O (1 at 2.34, 1 at 2.46 and 2 at 2.75 Å) and 4 N (2 at 2.53 and 2 at 2.61 Å). Ta has 2 N at 1.90 and 2.06 Å and 4 O at 2.02 to 2.28 Å [TaN₂O₄ octahedron, uneven bonds, angles 83 to 97°]. O1 has 2 Ta at 2.03 Å (159° apart) and 4 Ca (2 at 2.45 to 2.68 and 2 at 3.15 to 3.17 Å). O2 has 2 Ta at 2.04 Å (141° apart) and 2 Ca at 2.34 and 2.46 Å. O3 has 2 Ta at 2.02 and 2.28 Å and 3 Ca (1 at 2.34, 1 at 2.71 and 1 at 2.75 Å). N has 2 Ta at 1.90 and 2.06 Å (158° apart) and 3 Ca (1 at 2.53, 1 at 2.61 and 1 at 2.86 Å). The shortest Ca–Ta distance is 3.28 Å, Ta–Ta 3.86 Å and Ca–Ca 3.89 Å.", "Formation energy: −2.647 eV per atom, from fcc Ca (space group Fm-3m), bcc Ta (space group Im-3m), O₂ molecules and N₂ molecules.", "Magnetism: no moments.", "r²SCAN had relaxed the crystal to 12.27 Å³ per atom.", "Band gap (B3LYP): 3.28 eV, indirect, from the zone-boundary point k = (0, 0.5, 0) to Γ. The least direct gap is 3.38 eV, at Γ. On this structure r²SCAN's gap is 2.21 eV, from a point near k = (0, 0.35, 0) to Γ, and its least direct gap is 2.29 eV. Here k is in the reciprocal axes of the conventional cell."]}, "run_times": {"this_calculation": ["The learned potential PET-MAD, first guess at the structure, which DFT may not use (20 atoms): 10 s on 4 vCPUs (AMD EPYC).", "r²SCAN single point, 4 runs (20 atoms): from 8 s (24 k-points) to 37 s (36 k-points, spin-polarised) on 4 vCPUs (AMD EPYC), summing to 1.7 min.", "r²SCAN relaxation (20 atoms, 36 k-points, 7 steps): 21 s on 4 vCPUs (AMD EPYC).", "B3LYP relaxation (20 atoms, 24 k-points, 9 steps): 74 s on 16 vCPUs (AMD EPYC).", "r²SCAN single point with band energies (20 atoms, 36 k-points, bands at 72 k-points): 11 s on 16 vCPUs (AMD EPYC).", "r²SCAN single point with band energies (20 atoms, 36 k-points, bands at 28 k-points): 17 s on 4 vCPUs (AMD EPYC).", "B3LYP single point with band energies (20 atoms, 32 k-points, bands at 3 k-points): 27 s on 16 vCPUs (AMD EPYC).", "Together these used 40 vCPU-minutes."]}}